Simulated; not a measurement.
{"formula": "Hf4Ru12C3", "space_group": "P4/mmm", "property": "electric field gradients and quadrupole couplings", "method": {"name": "r²SCAN", "program": "dft", "known_error": "In our tests on 74 crystals, none a known magnet or with a U, 83 quadrupole couplings lay typically 10% from the measured ones, but small ones can be far off, and in four salts with nearly degenerate d orbitals Fe's Mössbauer splittings were mostly 1.6 to 3 times too large."}, "notes": ["Spin–orbit coupling is left out, which can move the gradients at and beside Hf. In our tests it moved some heavy elements' by next to nothing, and Bi's in Bi₂Se₃ by over half.", "The gradients are those of the magnetic state, whose order, uneven filling of the orbitals or slight distortion can give a site a gradient or an asymmetry that the structure's symmetry forbids. An NQR line leaves out the hyperfine field of that order, which would split it."], "caution": "Some of these results are doubtful; see the notes after them.", "values": {"sites": null}, "structure": {"cell": {"a": 4.055, "c": 15.892}, "sites": [["Hf", "2g", 0, 0, 0.1274], ["Hf", "2g", 0, 0, 0.3835], ["Ru", "2e", 0, 0.5, 0.5], ["Ru", "2f", 0, 0.5, 0], ["Ru", "2h", 0.5, 0.5, 0.1274], ["Ru", "2h", 0.5, 0.5, 0.3845], ["Ru", "4i", 0, 0.5, 0.2508], ["C", "1c", 0.5, 0.5, 0], ["C", "2h", 0.5, 0.5, 0.2621]], "relaxed_in": "r²SCAN", "starting_structure": "a calculated one from the Materials Project"}, "ground_state": {"method": "r²SCAN", "program": "dft", "energy_above_hull_meV_per_atom": 64, "magnetic_order": "antiferromagnetic", "kind_of_order_is_decided_in_this_method": false}, "notes_on_the_results": {"notes": ["The gradients are for atoms at rest. Vzz is the tensor's principal value of largest size, in 10²¹ V/m², and η its asymmetry. C_Q is the size of eQVzz/h, for ¹⁷⁷Hf, which has spin 7/2 and Q = +3370 mb (Stone, IAEA, INDC(NDS)-0833, 2021). A site's number counts its element's sites in the structure's order. None is given as a value, since a gradient at Hf didn't settle.", "The gradient at Hf1 didn't settle, since its Vzz of about −0.97 changes by 0.35 on a coarser mesh of k-points.", "At Hf2, Vzz = +2.66 along c and η = 0, so ¹⁷⁷Hf has C_Q = 217 MHz and its highest NQR line at 46.4 MHz. A coarser mesh of k-points changes it by 8%.", "Vzz at other sites: Ru1 −5.80, Ru2 −3.33, Ru3 −1.30, Ru4 −0.22, Ru5 −5.18, C1 −0.11, C2 −0.01. Vzz at Ru4 is unsure, since it changes much with the k-points.", "At another element's site that isn't called unsure, a coarser mesh of k-points may change the gradient by up to a quarter, or by 0.04 × 10²¹ V/m² where it is small.", "The remaining notes are on the crystal's structure and ground state.", "The magnetic order is undecided, since the lowest states are too close to rank with confidence. DFT often gives a metal weak moments that the real one lacks, so this one's may not be real."]}, "run_times": {"this_property": ["r²SCAN single point with electric field gradients, 2 runs (38 atoms, spin-polarised): 2.2 min (98 k-points) and 3.2 min (196 k-points) on 16 vCPUs (Intel Xeon)."]}}